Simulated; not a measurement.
{"formula": "Li2VO2(PO4)", "space_group": "Pna2_1", "property": "second-order optical susceptibility", "method": {"name": "r²SCAN perturbation theory to third order, for the electrons at low frequency with the ions held", "program": "The DFT code, with our own scripts for the figures over directions", "known_error": "In our tests on 17 crystals with gaps over 1.5 eV in r²SCAN, a main entry was typically 15% from the one measured with infrared light and at worst 3 times it, in NaNO₂, and small entries were far rougher."}, "notes": ["The response has local fields but no excitons, and keeps r²SCAN's own gap, which is about 3.6 eV on its k-mesh, though a mesh can miss the band edges.", "d is half of χ⁽²⁾, in Voigt's notation with x, y and z along a, b and c. Symmetry, and Kleinman's at low frequency, gives the entries that aren't listed, and all change sign in the inverted crystal.", "A powder's d is Kurtz and Perry's root mean square over orientations, which ignores phase matching. The largest d is a size, without its sign.", "Miller's ratio is the powder's d over the cube of the mean linear susceptibility.", "The remaining notes are on the crystal's structure and ground state.", "In a chromate or an alkali metal's vanadate, the gap in r²SCAN can be too wide, as four were by 15 to 23% in our tests."], "values": {"powder_d_pm_per_V": 2.32, "largest_d_with_pump_and_harmonic_polarised_alike_pm_per_V": 3.72, "light_polarised_for_that_d": "at θ = 55° from z and φ = 90° from x", "d_pm_per_V": {"d32": -3.27, "d31": 2.05, "d33": 0.32}, "refractive_indices_for_light_polarised": {"along a": 1.757, "along b": 1.822, "along c": 1.833}, "miller_ratio_pm_per_V": 0.202}, "structure": {"cell": {"a": 10.295, "b": 4.63, "c": 8.52}, "sites": [["Li", "4a", 0.0885, 0.0262, 0], ["Li", "4a", 0.1317, 0.5343, 0.2976], ["V", "4a", 0.1094, 0.481, 0.6792], ["P", "4a", 0.2181, 0.0827, 0.4809], ["O", "4a", 0.0121, 0.2992, 0.1501], ["O", "4a", 0.0489, 0.2564, 0.8064], ["O", "4a", 0.0817, 0.232, 0.4894], ["O", "4a", 0.2125, 0.7361, 0.1182], ["O", "4a", 0.215, 0.757, 0.49], ["O", "4a", 0.221, 0.6876, 0.8236]], "relaxed_in": "r²SCAN", "starting_structure": "a calculated one from the Materials Project"}, "ground_state": {"method": "r²SCAN", "program": "dft", "energy_above_hull_meV_per_atom": 4, "magnetic_order": "none"}, "run_times": {"this_property": ["r²SCAN DFPT Raman tensors and χ⁽²⁾ with their ground state (40 atoms, 16 k-points, further k-points of its own for the field's response): 87 s on 16 vCPUs (Intel Xeon)."]}}